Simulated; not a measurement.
{"formula": "LiZnAs", "space_group": "F-43m", "property": "band gap", "method": {"name": "HSE06, without phonons or spin–orbit coupling, but for the values that name the coupling", "program": "dft", "known_error": "In our tests on 150 semiconductors to which it gave 1 to 4 eV, HSE06 missed the measured gap by 0.3 eV on average, and was up to about 1 eV too narrow in ionic ones."}, "notes": ["In our tests on 16 gaps under 4 eV, HSE06 with the coupling was 0.2 eV narrower than measured on average, and it can be 1 eV narrower in an ionic crystal."], "caution": "The crystal's structure or ground state is in some doubt; see the notes after the results.", "structure": {"cell": {"a": 5.905}, "sites": [["Li", "4a", 0, 0, 0], ["Zn", "4b", 0.5, 0.5, 0.5], ["As", "4c", 0.25, 0.25, 0.25]], "relaxed_in": "r²SCAN", "starting_structure": "a calculated one from the Materials Project"}, "values": {"band_gap_eV": 1.59, "gap_type": "direct", "valence_top_at": "Γ", "conduction_bottom_at": "Γ", "least_direct_gap_eV": 1.59, "band_gap_with_spin_orbit_eV": 1.5}, "measured": ["The measured band gap is 1.51 eV, a direct gap, at 300 K, from the optical absorption edge, taken here to be of the form with space group F-43m (Kuriyama et al., Physical Review B, 1994).", "A measured gap includes the effects of vibrations and of spin–orbit coupling, which usually narrow it, and an optical one is lower again by the exciton's binding. Where the gap is indirect, a value that isn't said to be direct or indirect may be the lowest direct gap.", "Measured: band gap 1.51 eV."], "ground_state": {"method": "r²SCAN", "program": "dft", "energy_above_hull_meV_per_atom": 0, "band_gap_eV": 1.22, "magnetic_order": "none"}, "notes_on_the_results": {"notes": ["The gap with spin–orbit coupling is HSE06's, less the 0.09 eV that the coupling takes from the gap in r²SCAN on this structure.", "The remaining notes are on the crystal's structure and ground state.", "Learned potentials relaxed some other structures of this formula and put them higher, and DFT didn't calculate them, so one may still be lower."]}, "run_times": {"this_property": ["HSE06 single point with band energies (3 atoms, 7×7×7 k-mesh, bands at 2 k-points): 13 s on 16 vCPUs (AMD EPYC).", "r²SCAN+SOC single point with band energies (3 atoms, 6×6×6 k-mesh, with a search for the band edges over many further k-points): 7 s on 4 vCPUs (AMD EPYC).", "Together these used 3.9 vCPU-minutes.", "Of these, the runs added for a study of the band edges with spin–orbit coupling (methods run: r²SCAN+SOC) used 28 vCPU-seconds.", "A calculation may also rest on runs that weren't added for it."]}}